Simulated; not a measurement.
{"formula": "Ce3NS3", "space_group": "Pnma", "property": "Bader charges", "method": {"name": "r²SCAN, with Bader's analysis of the density", "program": "our DFT code", "known_error": "In our tests on over 100 crystals, our DFT code's and VASP's mean charges of an element differed by 0.01 e in the median, and by about 0.3 e at most, in perchlorates, where our DFT code's match a calculation with all the electrons."}, "notes": ["Sites are numbered by element in the order of the structure's list, and are given only where an element's atoms differ by 0.05 e or more.", "A Bader charge is not an oxidation state: in a salt it's usually smaller, and in an alloy it also counts how the atoms share the space.", "Our own script averages the atoms' charges, and gives any maximum of the density on a bond between two like atoms of a non-metal or metalloid to those atoms.", "Electrons between the atoms, as in an electride, count as an atom's unless the density has a maximum there.", "The remaining notes are on the crystal's structure and ground state.", "r²SCAN leaves the 4f electron of trivalent Ce at the Fermi level, which can make an insulator a metal. A partly filled 4f shell has several states in r²SCAN, and a calculation can end in one that is up to 0.1 eV per atom above the lowest.", "r²SCAN can give a metal moments that are too large, or that the real one lacks, and can choose the wrong order."], "caution": "The crystal's structure or ground state is in some doubt; see the notes after the results.", "structure": {"cell": {"a": 12.252, "b": 4.061, "c": 13.082}, "sites": [["Ce", "4c", 0.0394, 0.25, 0.1507], ["Ce", "4c", 0.0847, 0.25, 0.6268], ["Ce", "4c", 0.2242, 0.25, 0.8668], ["N", "4c", 0.0485, 0.25, 0.7976], ["S", "4c", 0.0812, 0.25, 0.3924], ["S", "4c", 0.2705, 0.25, 0.2003], ["S", "4c", 0.3623, 0.25, 0.499]], "relaxed_in": "r²SCAN", "starting_structure": "a calculated one from the Materials Project"}, "values": {"mean_charges_e": {"Ce": 1.87, "N": -1.63, "S": -1.32}, "charges_of_unlike_sites_e": {"Ce1": 1.92, "Ce2": 1.83, "Ce3": 1.84, "S1": -1.36, "S2": -1.3, "S3": -1.3}, "mean_basin_volumes_Å3": {"Ce": 20.3, "N": 15.5, "S": 28.8}}, "ground_state": {"method": "r²SCAN", "program": "our DFT code", "energy_above_hull_meV_per_atom": 0, "magnetic_order": "ferromagnetic", "kind_of_order_is_decided_in_this_method": false}, "notes_on_the_results": {"notes": ["The remaining notes are on the crystal's structure and ground state.", "The magnetic order is undecided, since the lowest states are too close to rank with confidence."]}, "run_times": {"this_property": ["Our DFT code, r²SCAN single point with Bader charges (28 atoms, 144 k-points, spin-polarised): 10 min on 16 vCPUs (AMD EPYC)."]}}